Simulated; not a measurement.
{"formula": "KIrCl6", "space_group": "F-43m", "property": "Mössbauer parameters", "of": {"nucleus": "193Ir"}, "method": {"name": "r²SCAN+rVV10", "program": "dft", "known_error": "In our tests its isomer shifts missed 7 measured ones by 0.12 mm/s on average, of a range of 2.5, but none was in an alloy."}, "notes": ["The parameters are for atoms at rest. They are calculated with harder PAW data than usual. Velocities are for the γ ray of 73 keV.", "The hyperfine field rests on the calculated magnetic order, leaves out its orbital and dipolar parts, which can be as large, and isn't given as a value. It has hardly been tested at this nucleus, and may be several times off.", "The isomer shift is against Ir metal, from the density at the nucleus by a straight line that is fitted to the measured shifts of 7 sites. So few sites make the known error itself unsure, and five of them are complex ions, which we calculated in salts of our own choice.", "The values leave out spin–orbit coupling.", "The remaining notes are on the crystal's structure and ground state.", "Without a U, r²SCAN+rVV10 can turn an insulating oxide or halide with moments into a metal.", "The magnetic orders were compared without spin–orbit coupling, which is strong on Ir, and can change which is lowest.", "r²SCAN+rVV10 can give a metal moments that are too large, or that the real one lacks, and can choose the wrong order."], "caution": "The crystal's structure or ground state is in some doubt; see the notes after the results.", "values": {"sites": {"Ir": {"isomer_shift_mm_per_s": -0.34, "quadrupole_splitting_mm_per_s": 0, "contact_hyperfine_field_T": null}}}, "structure": {"cell": {"a": 9.533}, "sites": [["K", "4a", 0, 0, 0], ["Ir", "4c", 0.25, 0.25, 0.25], ["Cl", "24g", 0.0087, 0.25, 0.25]], "relaxed_in": "r²SCAN+rVV10", "starting_structure": "a calculated one, made by putting other elements into a structure from the Materials Project or the Crystallography Open Database and relaxing it with the learned potential PET-OMat"}, "ground_state": {"method": "r²SCAN+rVV10", "program": "dft", "energy_above_hull_meV_per_atom": 44, "magnetic_order": "ferromagnetic"}, "notes_on_the_results": {"notes": ["At Ir the calculation gives a contact hyperfine field of −40.8 T, counted as positive along the crystal's net spin moment.", "By Löwdin's projections, Ir's d orbitals hold 7.23 electrons. These counts move charge from anions to cations, so they compare only between sites with like neighbours, and to about 0.03 electron.", "The remaining notes are on the crystal's structure and ground state.", "Another structure of this formula, one from Alexandria in space group C2/c, lies 21 meV per atom below the crystal.", "Spin–orbit coupling takes the ground state's density of states at the Fermi level from 0.63 to 0.36 per eV per atom. So large a change may come from a sharp peak, and is then unreliable.", "By the formula's charges, its Ir has four 5d electrons, and in an octahedron spin–orbit coupling usually leaves such an ion with no moment (J = 0). So the real crystal may well have no moments on Ir, and no order of them. In our tests K₂OsBr₆ and Ba₂YIrO₆ kept their moments even with the coupling, though both are really non-magnetic (Warzanowski et al., doi:10.1103/PhysRevB.108.125120, 2023; and Hammerath et al., arXiv:1707.06027, 2017)."]}, "run_times": {"this_property": ["r²SCAN+rVV10 single point with electric field gradients, 2 runs (8 atoms, spin-polarised, 800 eV cutoff): 37 s (12×12×12 k-mesh) and 52 s (1,024 k-points) on 16 vCPUs.", "r²SCAN+rVV10 single point (8 atoms, 432 k-points, spin-polarised): 24 s on 4 vCPUs (AMD EPYC).", "Together these used 25 vCPU-minutes."]}}